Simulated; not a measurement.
{"formula": "Sr3TaO6", "space_group": "P2_1/c", "property": "electronic permittivity and Born charges", "method": {"name": "HSE06 perturbation theory, with the ions held, on the structure from r²SCAN, in its magnetic order", "program": "dft", "known_error": "In our tests of HSE06 on 15 magnetic insulators, beside four in which it gave no value or didn't finish, the electronic permittivity was typically 6% from the measured one, and no crystal's mean error was much over 10%, except in two compounds of Eu, whose values were 20 and 51% too high."}, "notes": ["HSE06, or a U, can also open a gap in a crystal that is really a metal, and an insulator's response then doesn't apply to it.", "The structure's stability wasn't tested in HSE06.", "The remaining notes are on the crystal's structure and ground state.", "r²SCAN can give a metal moments that are too large, or that the real one lacks, and can choose the wrong order."], "caution": "Some of these results are doubtful; see the notes after them.", "structure": {"cell": {"a": 5.89, "b": 6.157, "c": 10.216, "beta": 124.61}, "sites": [["Sr", "2a", 0, 0, 0], ["Sr", "4e", 0.2226, 0.0535, 0.7415], ["Ta", "2d", 0.5, 0, 0.5], ["O", "4e", 0.1799, 0.1772, 0.4523], ["O", "4e", 0.2586, 0.7359, 0.4293], ["O", "4e", 0.392, 0.0537, 0.2793]], "relaxed_in": "r²SCAN", "starting_structure": "a calculated one from the Alexandria database"}, "values": {"electronic_permittivity": null, "refractive_index": null, "principal_refractive_indices": null, "birefringence": null, "reflectance_below_the_gap": null, "electronic_polarisability_Å3_per_formula_unit": null, "electronic_permittivity_tensor": null, "born_charges_e": null}, "ground_state": {"method": "r²SCAN", "program": "dft", "energy_above_hull_meV_per_atom": 83, "magnetic_order": "ferromagnetic", "kind_of_order_is_decided_in_this_method": false}, "notes_on_the_results": {"notes": ["The numbers that follow are only as calculated, and are too unsure to count as results. The response to a field didn't converge with the k-points of our usual mesh, and a run on a finer one gave no result.", "Electronic permittivity ε∞, with the ions held: 10.81 along b, and from 7.80 to 12.76 in the plane of a and c, with a mean of 10.46. Well below the gap and above the vibrations, the mean gives a refractive index of 3.233, and the birefringence is 0.780.", "Born charges in e, as means over directions: Sr1 +6.00 (principal values +1.70, +7.25 and +9.05), Sr2 +3.33 (principal values +2.07, +3.00 and +4.92), Ta −11.32 (principal values −25.83, −16.50 and +8.35), O1 −1.63 (principal values −4.62, −0.39 and +0.13), O2 +0.52 (principal values −1.71, −0.28 and +3.54), O3 +0.44 (principal values −2.39, −0.67 and +4.38).", "The crystal has no gap in r²SCAN, and a separate run found one of 0.35 eV in HSE06. That gap is without spin–orbit coupling, which could narrow or close it.", "Where the gap without exact exchange is narrow or closed, as it is here, HSE06's electronic permittivity can be far off.", "The remaining notes are on the crystal's structure and ground state.", "The magnetic order is undecided, since the lowest states are too close to rank with confidence.", "The crystal's carriers and moments are those of holes in its anions' p bands. A functional without exact exchange spreads such holes too far, and so can a hybrid on the same symmetric structure. A real crystal would probably trap them, on single anions or in bonds between two, and not be a magnetic metal."]}, "run_times": {"this_property": ["HSE06 single point (20 atoms, 36 k-points, spin-polarised): 54 s on 16 vCPUs (AMD EPYC).", "HSE06 DFPT permittivity and Born charges with their ground state (20 atoms, 36 k-points, spin-polarised): 1.7 h on 32 vCPUs (AMD EPYC).", "PBEsol single point (20 atoms, 36 k-points, spin-polarised): 13 s on 4 vCPUs (AMD EPYC).", "PBEsol single point (20 atoms, 294 k-points, spin-polarised): 24 s on 16 vCPUs (AMD EPYC).", "PBEsol single point with band energies, 2 runs (20 atoms, 294 k-points, spin-polarised): 18 s (bands at 20 k-points) and 30 s (bands at 218 k-points) on 16 vCPUs (AMD EPYC).", "HSE06 DFPT permittivity and Born charges with their ground state, unfinished (20 atoms, 96 k-points, spin-polarised): 10 h on 32 vCPUs (AMD EPYC).", "Together these used 376 vCPU-hours."]}}